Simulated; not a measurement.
{"formula": "La2Au3ZnSi4", "space_group": "P-4m2", "property": "relaxed structure and formation energy", "method": {"name": "r²SCAN", "program": "our DFT code", "known_error": "On alloys and other crystals with few anions or none in our tests, it missed measured formation enthalpies by 0.05 eV per atom and volumes by 1.5% on average. Its competing phases and elements may have used any of our builds. Put on one zero, their energies agreed within 0.13 meV per atom in nine of ten, but about one magnetic run in fifty ended in another state."}, "notes": ["A learned potential took the relaxation's first steps, and DFT finished it. No distortion of lower symmetry was looked for, except any that an order of spins or orbitals brings, so the crystal may be unstable against one.", "The values with spin–orbit coupling rest on a further run, with no atom moved. All the others leave it out. In our tests on six compounds, our DFT code and VASP differed by 0.01 eV per atom on average in the coupling's effect on the formation energy.", "The hull is built from a list of measured and predicted phases of these elements, in the same method. Most of those were relaxed by a learned potential and then loosely by DFT, which in a few left the potential's cell as it was.", "In our tests the cohesive energies of 22 transition metals missed by 0.4 eV per atom on average, and a compound carries its elements' errors in proportion.", "The states at the Fermi level are averaged over about 0.1 eV.", "A label such as Au1 counts that element's sites, in the structure's order.", "The formation energy is relative to double hcp La, fcc Au, hcp Zn and diamond Si.", "Our list of phases has no other structure of this formula, so none was compared."], "values": {"formation_energy_eV_per_atom": -0.639, "energy_above_hull_meV_per_atom": 15, "cohesive_energy_eV_per_atom": 4.47, "band_gap_eV": 0.0, "states_at_fermi_level_per_eV_per_atom": 0.21, "unenhanced_sommerfeld_coefficient_mJ_per_K2_per_mol_of_atoms": 0.5, "density_g_per_cm3": 8.92, "volume_Å3_per_atom": 19.47, "magnetic_order": "none", "formation_energy_with_spin_orbit_eV_per_atom": -0.667, "band_gap_with_spin_orbit_eV": 0.0, "states_at_fermi_level_with_spin_orbit_per_eV_per_atom": 0.24, "dimensions_of_bonding": 3, "is_polar": false, "nearest_neighbours_Å": {"Au–Si": 2.49, "Zn–Si": 2.57, "La–Si": 3.32}, "neighbours": {"La": "8 Si (4 at 3.32 and 4 at 3.36 Å), 6 Au at 3.35 Å and 2 Zn at 3.35 Å [1 more Si at 3.89 Å]", "Au1": "4 Si at 2.57 Å, 4 Zn at 3.09 Å and 4 La at 3.35 Å", "Au2": "5 Si (1 at 2.49 and 4 at 2.52 Å) and 4 La at 3.35 Å", "Zn": "4 Si at 2.57 Å, 4 Au at 3.09 Å and 4 La at 3.35 Å", "Si1 and Si2": "4 Au at 2.52 Å, 4 Si at 3.09 Å and 4 La at 3.36 Å", "Si3": "3 Au (1 at 2.49 and 2 at 2.57 Å), 2 Zn at 2.57 Å and 4 La at 3.32 Å [1 more La at 3.89 Å]"}, "shortest_distances_of_other_pairs_Å": {"Au–Au": 3.99}, "lowest_mixture_of_other_formulas": [{"formula": "LaAu2Si2", "space_group": "I4/mmm", "share_of_atoms": 0.625, "formation_energy_eV_per_atom": -0.693, "structure_is_from": "the Materials Project"}, {"formula": "LaAuZn4Si2", "space_group": "P4/mmm", "share_of_atoms": 0.2, "formation_energy_eV_per_atom": -0.426, "structure_is_from": "our own calculations"}, {"formula": "La2AuSi3", "space_group": "Fmmm", "share_of_atoms": 0.15, "formation_energy_eV_per_atom": -0.906, "structure_is_from": "Alexandria"}, {"formula": "Si", "share_of_atoms": 0.025}], "energy_above_that_mixture_meV_per_atom": 15}, "structure": {"cell": {"a": 4.374, "c": 10.181}, "sites": [["La", "2g", 0, 0.5, 0.2496], ["Au", "1a", 0, 0, 0], ["Au", "2g", 0, 0.5, 0.6237], ["Zn", "1b", 0.5, 0.5, 0], ["Si", "1c", 0.5, 0.5, 0.5], ["Si", "1d", 0, 0, 0.5], ["Si", "2g", 0, 0.5, 0.8679]], "relaxed_in": "r²SCAN", "before_relaxation": {"source": "a calculated one from the Alexandria database", "space_group": "P-4m2", "cell": {"a": 4.392, "c": 10.251}, "sites": [["La", "2g", 0, 0.5, 0.2495], ["Au", "1a", 0, 0, 0], ["Au", "2g", 0, 0.5, 0.6251], ["Zn", "1b", 0.5, 0.5, 0], ["Si", "1c", 0.5, 0.5, 0.5], ["Si", "1d", 0, 0, 0.5], ["Si", "2g", 0, 0.5, 0.8681]]}}, "notes_on_the_results": {"notes": ["No lower state came from starting with parallel spins."]}, "run_times": {"relaxation_and_ground_state": ["The learned potential PET-MAD, first guess at the structure, which DFT may not use (10 atoms): 10 s on 4 vCPUs (AMD EPYC).", "Our DFT code, r²SCAN single point, 5 runs (10 atoms): from 12 s (192 k-points, light settings) to 24 s (192 k-points, spin-polarised, light settings) on 4 vCPUs (AMD EPYC), summing to 93 s.", "Our DFT code, r²SCAN relaxation (10 atoms, 196 k-points, 5 steps): 30 s on 4 vCPUs (AMD EPYC).", "Our DFT code, r²SCAN relaxation (10 atoms, 432 k-points, 4 steps): 16 s on 16 vCPUs (AMD EPYC).", "Our DFT code, r²SCAN single point with band energies (10 atoms, 256 k-points, bands at 115 k-points): 10 s on 16 vCPUs (AMD EPYC).", "Our DFT code, r²SCAN single point with density of states (10 atoms, 147 k-points, 1,176-point k-mesh for the density of states): 9 s on 16 vCPUs (AMD EPYC).", "Our DFT code, r²SCAN+SOC single point with density of states (10 atoms, 147 k-points, 1,176-point k-mesh for the density of states): 45 s on 16 vCPUs (AMD EPYC).", "Together these used 30 vCPU-minutes."]}}